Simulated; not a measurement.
{"material": "amorphous SiO₂/largely crystalline HfO₂ with an oxide layer of 50% Sc and 50% Tc", "family": "dipole layers between amorphous silica and largely crystalline hafnia", "design": {"dopant": "Sc", "codopant": "Tc", "share": 50}, "added_cations_1e14_per_cm2": {"Sc": 3.63, "Tc": 3.63}, "method": "Learned potentials made this structure. NEP89 quenched the two films, and PET-MAD relaxed them, and then, with every mass set to 25 u, melted the middle of the stack at 5000 K, held it at 3200 K for 4.5 ps, cooled it to 1400 K in 9 ps and then to 100 K, and relaxed it. r²SCAN at 500 eV (PAW, Γ point, dipole correction) then relaxed it for up to 12 steps, towards 0.12 eV/Å. Atoms tagged 0 stayed where the potentials put them, and those tagged 2 moved as one body. The undoped stacks' and crystalline oxides' values were calculated beforehand in the DFT code, with the same PAW files. A threshold shift is the vacuum step of a blank, which is the same stack with a layer of HfO₂, less this stack's. In trials with Tc alone, no chain of bonds joined the silica to the hafnia in 8 of 11 cells. The shift of such a cell is that of two separate faces with the oxide between them, and not of a bonded gate stack.", "check_against_measurements": "This method missed its check: for six elements, differences between mean shifts were 0.32 V off, where 0.25 was allowed and predicting no change gives 0.44. That supports a large change's direction, and not its size. The other quantities are unchecked. Measured with Sc alone, in other stacks: −0.05 V for a whole film of its oxide, with fixed charge taken out (Adachi et al., ECS Transactions 11(4), 157, 2007). No measured shift was compared for Tc.", "limits": "There is no silicon channel, gate metal or fixed charge, and the layer was put at the interface by hand. The potentials have no explicit long-range electrostatics. PET-MAD's energies favour large dipoles more than r²SCAN's do, so it probably exaggerates differences between layers. The slab's free faces can set its gap. The melt's height is fixed by an assumed volume for each oxide, which the added thickness mostly repeats.", "note": "This is one small glass. Its step scatters from glass to glass by 0.6 to 1.2 V, depending on the layer, so only the mean of many is a prediction. A state's shares are as the DFT code divides it among the atoms, and another division would give other shares.", "zero_of_the_shifts": "The blank only adds HfO₂ to HfO₂, which should shift nothing, yet its vacuum step lies 0.26 ± 0.05 V from that of the stack with no layer, for an unknown cause. So the zero of these shifts is unsure by about that much, and those from the blank were mostly more negative than the measured ones. This layer's mean shift is negative from the blank and positive from the stack with no layer, so the calculation doesn't show which way it moves a threshold.", "threshold_shift_of_all_cells_V": {"mean": -0.241, "standard_error": 0.084, "cells": 105, "mean_from_the_stack_with_no_layer": 0.039}, "r2SCAN": {"vacuum_step_hafnia_less_silica_eV": -1.126, "slab_gap_eV": 1.513, "highest_filled_state_shares": {"O": 0.95, "Si": 0.05, "Hf": 0.0, "Tc": 0.0, "Sc": 0.0}, "lowest_empty_state_shares": {"O": 0.46, "Si": 0.0, "Hf": 0.02, "Tc": 0.49, "Sc": 0.02}, "threshold_shift_V": -0.5, "largest_force_left_eV_per_angstrom": 0.579, "dopants": {"Sc": {"effective_coordination_number": 5.73, "oxygen_bond_angstrom": 2.115, "share_of_its_oxygens_on_Si": 0.14, "share_of_its_oxygens_on_Hf": 0.64}, "Tc": {"effective_coordination_number": 3.97, "oxygen_bond_angstrom": 1.729, "share_of_its_oxygens_on_Si": 0.06, "share_of_its_oxygens_on_Hf": 0.35}}, "Si_O_Si_bridges": 46, "oxygens_on_one_Si": 4, "O_O_bonds": 0}, "structure_from_the_learned_potentials": {"cell_angstrom": [10.5, 10.5, 31.0], "elements": "O O O Si O Si Si Si O O O O O O Si O Si Si O O O O O O Si O Si O O Si Si Si O Si O O O Si Si O O O O O O O O Si O O O Si O Si O O O O O O Si O Si O Si O Si O Si O Si O O O O O O O Hf O O O O O O Hf Hf Hf O Hf O Hf O O Hf O O O O O O O O O O Hf O O Hf O O O O Hf O Hf Hf O O O O Hf O Hf O O Hf O O O Hf Hf O O Hf Hf Hf Hf O Hf Hf O O Hf Tc O O Sc O Sc Sc O O O O O O O O O Tc O Tc O O O Sc O Tc O O O", "tags": "1010001111111110011110001100010101011111001110111010111000000010011100001121121121221222111112221212112112221122111122222121122111112122222122211111111111111111111111111111", "positions_angstrom": [[5.728, 7.643, 11.54], [4.009, 0.845, 5.931], [0.567, 5.978, 20.19], [4.506, 9.771, 6.046], [3.148, 3.468, 6.398], [2.521, 4.906, 6.995], [3.28, 4.979, 9.914], [8.264, 3.116, 9.133], [5.82, 2.338, 10.995], [9.958, 4.921, 11.67], [5.399, 9.381, 16.494], [10.161, 8.684, 12.445], [1.779, 5.31, 10.318], [8.39, 6.723, 12.054], [6.587, 1.897, 15.108], [4.399, 2.02, 8.291], [7.486, 9.611, 6.237], [5.281, 2.655, 9.495], [8.914, 5.93, 16.07], [4.856, 10.021, 12.373], [7.522, 9.327, 12.161], [7.993, 0.663, 6.096], [10.472, 0.589, 6.48], [8.596, 8.468, 5.823], [6.001, 9.238, 11.551], [7.249, 5.722, 10.141], [9.773, 7.464, 6.379], [3.448, 8.718, 5.335], [9.188, 4.302, 8.508], [3.298, 10.41, 12.705], [3.411, 1.947, 6.994], [8.248, 5.106, 11.397], [0.634, 7.739, 5.489], [3.188, 2.969, 11.989], [2.069, 1.305, 7.652], [2.291, 9.231, 12.2], [1.389, 6.641, 12.465], [8.724, 8.257, 11.754], [1.022, 5.189, 11.773], [8.341, 3.444, 10.688], [2.666, 6.396, 6.287], [0.243, 10.16, 8.876], [8.941, 8.566, 10.146], [3.62, 3.358, 10.307], [1.898, 3.885, 12.359], [9.349, 5.873, 6.306], [5.887, 9.808, 10.008], [1.112, 8.16, 11.894], [0.983, 8.047, 10.264], [8.902, 1.745, 8.374], [6.621, 3.14, 8.716], [9.834, 4.478, 7.02], [4.57, 5.642, 10.569], [6.07, 3.262, 12.401], [2.96, 1.375, 11.982], [1.863, 9.152, 7.175], [10.144, 7.732, 7.956], [6.03, 9.548, 5.464], [9.42, 3.087, 6.214], [0.948, 4.583, 7.169], [9.185, 1.55, 6.774], [3.348, 5.159, 8.352], [5.894, 6.57, 10.337], [7.209, 9.273, 7.8], [2.166, 7.961, 6.06], [6.729, 2.415, 13.595], [10.314, 8.633, 9.297], [6.962, 4.597, 12.372], [1.078, 0.036, 7.536], [4.611, 9.432, 7.644], [5.838, 8.989, 8.598], [5.655, 7.423, 8.987], [8.47, 2.382, 19.691], [3.404, 2.463, 19.977], [1.654, 4.262, 25.613], [9.899, 0.238, 14.875], [8.339, 7.777, 21.732], [4.093, 0.753, 25.663], [9.791, 0.726, 20.378], [5.738, 5.952, 20.118], [1.689, 2.516, 23.656], [8.308, 4.193, 21.668], [1.653, 0.762, 25.609], [6.906, 7.757, 25.614], [4.932, 7.656, 18.17], [5.53, 4.256, 24.14], [0.282, 4.259, 24.137], [8.199, 6.005, 25.237], [0.538, 4.212, 21.974], [7.178, 2.512, 21.549], [8.322, 10.038, 17.129], [1.991, 6.008, 21.595], [7.462, 4.695, 17.979], [4.096, 4.255, 25.664], [5.53, 0.754, 24.141], [9.343, 0.758, 25.665], [0.531, 7.791, 21.956], [1.691, 9.507, 23.655], [8.333, 0.767, 21.768], [9.346, 4.257, 25.663], [3.41, 9.575, 19.947], [3.055, 7.734, 21.745], [9.662, 2.51, 23.847], [3.087, 4.254, 21.78], [5.902, 9.252, 20.019], [8.197, 9.505, 25.239], [9.667, 9.51, 23.85], [4.414, 2.505, 23.85], [7.197, 9.45, 21.56], [4.641, 7.19, 15.252], [6.94, 6.008, 23.654], [9.665, 6.008, 23.844], [3.146, 5.923, 19.8], [4.506, 4.306, 20.318], [5.824, 7.741, 22.026], [9.792, 4.192, 20.281], [8.196, 2.507, 25.24], [4.415, 9.504, 23.847], [6.942, 9.502, 23.656], [6.905, 4.259, 25.61], [1.655, 7.756, 25.607], [4.527, 0.745, 20.227], [1.691, 6.004, 23.651], [9.788, 7.828, 20.267], [8.577, 6.034, 19.967], [4.416, 6.005, 23.847], [0.279, 0.761, 24.14], [5.776, 4.247, 22.028], [0.489, 2.442, 20.072], [0.534, 9.568, 20.039], [1.994, 9.507, 21.496], [1.956, 2.482, 21.522], [9.347, 7.755, 25.66], [5.783, 0.746, 21.864], [0.282, 7.756, 24.135], [5.534, 7.754, 24.14], [2.946, 6.004, 25.236], [2.945, 2.507, 25.238], [4.095, 7.754, 25.664], [7.146, 6.022, 21.522], [2.947, 9.504, 25.238], [6.939, 2.506, 23.657], [6.902, 0.756, 25.61], [6.558, 9.327, 18.105], [8.497, 9.984, 15.372], [8.499, 9.545, 19.847], [3.155, 0.105, 14.266], [1.215, 5.916, 18.31], [7.545, 2.389, 16.286], [6.939, 2.551, 18.196], [4.033, 0.251, 15.939], [5.08, 1.91, 15.65], [3.06, 0.76, 21.786], [10.145, 7.246, 18.204], [5.916, 0.753, 18.456], [2.046, 3.985, 17.967], [7.023, 0.284, 14.75], [2.84, 9.034, 16.54], [4.486, 3.506, 12.79], [5.914, 2.766, 20.018], [3.319, 3.227, 17.105], [8.509, 8.389, 14.89], [8.591, 5.994, 17.705], [4.792, 3.782, 17.908], [3.17, 3.818, 15.552], [7.574, 7.435, 17.876], [4.499, 7.676, 20.325], [10.029, 4.711, 18.234], [3.937, 7.706, 16.68], [2.96, 1.52, 17.217], [2.755, 6.458, 17.014], [0.529, 0.752, 22.001]]}, "structure_after_r2SCAN": {"cell_angstrom": [10.5, 10.5, 31.0], "elements": "O O O Si O Si Si Si O O O O O O Si O Si Si O O O O O O Si O Si O O Si Si Si O Si O O O Si Si O O O O O O O O Si O O O Si O Si O O O O O O Si O Si O Si O Si O Si O Si O O O O O O O Hf O O O O O O Hf Hf Hf O Hf O Hf O O Hf O O O O O O O O O O Hf O O Hf O O O O Hf O Hf Hf O O O O Hf O Hf O O Hf O O O Hf Hf O O Hf Hf Hf Hf O Hf Hf O O Hf Tc O O Sc O Sc Sc O O O O O O O O O Tc O Tc O O O Sc O Tc O O O", "tags": "1010001111111110011110001100010101011111001110111010111000000010011100001121121121221222111112221212112112221122111122222121122111112122222122211111111111111111111111111111", "positions_angstrom": [[5.651, 7.639, 11.558], [4.009, 0.845, 5.931], [-0.605, 5.037, 20.094], [4.506, 9.771, 6.046], [3.148, 3.468, 6.398], [2.521, 4.906, 6.995], [3.172, 4.961, 9.906], [8.258, 3.104, 9.11], [5.833, 2.24, 11.029], [9.903, 4.808, 11.851], [4.661, 8.413, 16.3], [10.145, 8.524, 12.43], [1.624, 5.1, 10.262], [8.315, 6.622, 11.941], [6.305, 1.302, 15.162], [4.399, 2.02, 8.291], [7.486, 9.611, 6.237], [5.282, 2.618, 9.532], [7.789, 5.011, 15.961], [4.849, 10.019, 12.345], [7.521, 9.229, 12.146], [7.993, 0.663, 6.096], [10.472, 0.589, 6.48], [8.596, 8.468, 5.823], [5.994, 9.214, 11.546], [6.918, 5.494, 10.347], [9.773, 7.464, 6.379], [3.448, 8.718, 5.335], [9.188, 4.302, 8.508], [3.272, 10.343, 12.651], [3.411, 1.947, 6.994], [8.163, 4.958, 11.475], [0.634, 7.739, 5.489], [3.215, 2.915, 11.996], [2.069, 1.305, 7.652], [2.284, 9.152, 12.116], [1.409, 6.543, 12.392], [8.704, 8.159, 11.711], [0.969, 5.073, 11.777], [8.36, 3.418, 10.66], [2.666, 6.396, 6.287], [0.243, 10.16, 8.876], [8.938, 8.531, 10.126], [3.698, 3.382, 10.327], [1.93, 3.829, 12.364], [9.349, 5.873, 6.306], [5.904, 9.8, 10.008], [1.108, 8.062, 11.844], [0.973, 7.983, 10.217], [8.902, 1.745, 8.374], [6.616, 3.1, 8.739], [9.834, 4.478, 7.02], [4.283, 5.83, 10.599], [6.069, 3.03, 12.523], [2.964, 1.327, 11.947], [1.863, 9.152, 7.175], [10.144, 7.732, 7.956], [6.03, 9.548, 5.464], [9.42, 3.087, 6.214], [0.948, 4.583, 7.169], [9.185, 1.55, 6.774], [3.348, 5.159, 8.352], [5.718, 6.556, 10.368], [7.209, 9.273, 7.8], [2.166, 7.961, 6.06], [6.482, 2.042, 13.743], [10.311, 8.631, 9.285], [7.105, 4.26, 12.583], [1.078, 0.036, 7.536], [4.611, 9.432, 7.644], [5.838, 8.989, 8.598], [5.655, 7.423, 8.987], [7.288, 1.424, 19.593], [2.196, 1.53, 19.839], [0.491, 3.298, 25.502], [9.429, -0.29, 15.605], [7.165, 6.818, 21.633], [2.93, -0.211, 25.552], [8.616, -0.223, 20.258], [4.543, 5.016, 20.019], [0.526, 1.551, 23.546], [7.144, 3.223, 21.56], [0.49, -0.202, 25.499], [5.743, 6.792, 25.503], [3.835, 6.946, 18.076], [4.368, 3.292, 24.029], [-0.881, 3.295, 24.027], [7.036, 5.041, 25.127], [-0.62, 3.26, 21.853], [5.995, 1.546, 21.42], [7.389, 9.158, 17.215], [0.829, 5.05, 21.484], [6.331, 3.717, 17.85], [2.933, 3.291, 25.553], [4.367, -0.21, 24.03], [8.18, -0.206, 25.555], [-0.629, 6.835, 21.85], [0.528, 8.543, 23.545], [7.176, -0.195, 21.656], [8.183, 3.293, 25.552], [2.198, 8.643, 19.829], [1.892, 6.778, 21.604], [8.499, 1.546, 23.737], [1.934, 3.306, 21.665], [4.708, 8.41, 19.944], [7.034, 8.541, 25.128], [8.504, 8.546, 23.739], [3.251, 1.541, 23.739], [6.023, 8.496, 21.474], [3.546, 6.214, 15.228], [5.778, 5.044, 23.544], [8.502, 5.043, 23.734], [1.93, 4.94, 19.641], [3.34, 3.341, 20.191], [4.655, 6.796, 21.903], [8.622, 3.249, 20.177], [7.033, 1.543, 25.13], [3.252, 8.54, 23.737], [5.779, 8.537, 23.546], [5.742, 3.295, 25.5], [0.492, 6.792, 25.496], [3.339, -0.193, 20.125], [0.528, 5.04, 23.54], [8.608, 6.854, 20.178], [7.401, 5.064, 19.873], [3.253, 5.041, 23.737], [-0.884, -0.204, 24.029], [4.618, 3.263, 21.891], [-0.687, 1.496, 19.958], [-0.671, 8.604, 19.939], [0.812, 8.557, 21.377], [0.787, 1.538, 21.403], [8.184, 6.791, 25.549], [4.611, -0.185, 21.77], [-0.881, 6.792, 24.024], [4.371, 6.79, 24.03], [1.783, 5.04, 25.125], [1.782, 1.542, 25.128], [2.932, 6.79, 25.553], [5.968, 5.056, 21.41], [1.784, 8.539, 25.127], [5.776, 1.541, 23.547], [5.739, -0.208, 25.5], [5.568, 8.367, 18.081], [7.98, 9.384, 15.585], [7.278, 8.566, 19.727], [3.08, -0.05, 14.223], [0.125, 5.077, 18.224], [7.238, 1.531, 16.438], [5.877, 1.583, 18.009], [3.684, -0.366, 16.0], [4.845, 1.315, 15.899], [1.91, -0.181, 21.664], [8.994, 6.316, 18.122], [4.72, -0.221, 18.168], [0.882, 3.286, 17.382], [6.65, -0.305, 14.687], [2.15, 8.522, 16.062], [4.498, 3.411, 12.836], [4.724, 1.743, 19.857], [2.348, 2.58, 16.831], [8.225, 7.892, 14.906], [7.474, 5.018, 17.593], [3.62, 3.132, 17.892], [2.587, 3.105, 15.264], [6.458, 6.466, 17.794], [3.336, 6.764, 20.195], [8.901, 3.804, 18.137], [2.927, 7.066, 16.511], [2.179, 0.869, 16.906], [1.555, 6.107, 17.017], [-0.624, -0.201, 21.874]]}, "run_times": ["melt and quench of 2 cells with the learned potential PET-MAD, 64 runs (172 atoms): 2,296 to 7,483 s each on 4 vCPUs (AMD EPYC, Intel Xeon).", "r²SCAN relaxation, 128 runs (172 atoms): 174 to 1,281 s each on 16 vCPUs (AMD EPYC, Intel Xeon).", "HSE06 single point, 4 runs (172 atoms): 741 to 2,002 s each on 16 vCPUs (AMD EPYC, Intel Xeon)."]}